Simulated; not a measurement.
{"material": "amorphous SiO₂/largely crystalline HfO₂ with an oxide layer of 50% Be and 50% Ti", "family": "dipole layers between amorphous silica and largely crystalline hafnia", "design": {"dopant": "Ti", "codopant": "Be", "share": 50}, "added_cations_1e14_per_cm2": {"Be": 3.63, "Ti": 3.63}, "method": "Learned potentials made this structure. NEP89 quenched the two films, and PET-MAD relaxed them, and then, with every mass set to 25 u, melted the middle of the stack at 5000 K, held it at 3200 K for 4.5 ps, cooled it to 1400 K in 9 ps and then to 100 K, and relaxed it. r²SCAN at 500 eV (PAW, Γ point, dipole correction) then relaxed it for up to 12 steps, towards 0.12 eV/Å. Atoms tagged 0 stayed where the potentials put them, and those tagged 2 moved as one body. The undoped stacks' and crystalline oxides' values were calculated beforehand in the DFT code, with the same PAW files. A threshold shift is the vacuum step of a blank, which is the same stack with a layer of HfO₂, less this stack's.", "check_against_measurements": "This method missed its check: for six elements, differences between mean shifts were 0.32 V off, where 0.25 was allowed and predicting no change gives 0.44. That supports a large change's direction, and not its size. The other quantities are unchecked. No measured shift was compared for Be. Measured with Ti alone, in other stacks: about +0.25 V for 1 nm of its oxide (Maeng et al., Applied Physics Letters 96, 082905, 2010).", "limits": "There is no silicon channel, gate metal or fixed charge, and the layer was put at the interface by hand. The potentials have no explicit long-range electrostatics. PET-MAD's energies favour large dipoles more than r²SCAN's do, so it probably exaggerates differences between layers. The slab's free faces can set its gap. The melt's height is fixed by an assumed volume for each oxide, which the added thickness mostly repeats.", "note": "This is one small glass. Its step scatters from glass to glass by 0.6 to 1.2 V, depending on the layer, so only the mean of many is a prediction. A state's shares are as the DFT code divides it among the atoms, and another division would give other shares.", "zero_of_the_shifts": "The blank only adds HfO₂ to HfO₂, which should shift nothing, yet its vacuum step lies 0.26 ± 0.05 V from that of the stack with no layer, for an unknown cause. So the zero of these shifts is unsure by about that much, and those from the blank were mostly more negative than the measured ones.", "threshold_shift_of_all_cells_V": {"mean": 0.081, "standard_error": 0.068, "cells": 128, "mean_from_the_stack_with_no_layer": 0.345}, "r2SCAN": {"vacuum_step_hafnia_less_silica_eV": -2.216, "slab_gap_eV": 2.929, "highest_filled_state_shares": {"O": 0.95, "Si": 0.02, "Hf": 0.0, "Be": 0.03, "Ti": 0.0}, "lowest_empty_state_shares": {"O": 0.22, "Si": 0.01, "Hf": 0.03, "Be": 0.0, "Ti": 0.74}, "threshold_shift_V": 0.514, "largest_force_left_eV_per_angstrom": 0.072, "dopants": {"Be": {"effective_coordination_number": 3.15, "oxygen_bond_angstrom": 1.584, "share_of_its_oxygens_on_Si": 0.57, "share_of_its_oxygens_on_Hf": 0.5}, "Ti": {"effective_coordination_number": 4.11, "oxygen_bond_angstrom": 1.831, "share_of_its_oxygens_on_Si": 0.44, "share_of_its_oxygens_on_Hf": 0.56}}, "Si_O_Si_bridges": 40, "oxygens_on_one_Si": 16, "O_O_bonds": 0}, "structure_from_the_learned_potentials": {"cell_angstrom": [10.5, 10.5, 28.0], "elements": "O O O O O Si Si Si Si O Si Si O O O O O O O O Si Si O O Si Si O O O O Si O O Si Si O O Si O O Si Si Si Si O Si O O O O O O Si Si O O O Si O O O O O Si O O O O O Si O O Hf O Hf Hf Hf Hf O O O O O O O O O O O Hf O O O O O O O O O O O O O O Hf Hf Hf O O O O O Hf Hf Hf O O O O O Hf Hf Hf Hf Hf Hf O Hf O Hf Hf O O O O O Hf Hf O O Hf O O O O Be Ti O O O Be O Be O O O O O Be O Ti Ti O Ti", "tags": "01101001111001001110010101100011110000111111101110000111000000000011100122111121112121122122212112121221121221212121121212212222112211112122211211111111111111111111", "positions_angstrom": [[1.5, 6.109, 8.517], [3.61, 9.88, 13.978], [9.59, 7.144, 12.592], [9.453, 1.032, 5.19], [9.989, 9.712, 11.794], [4.208, 8.184, 6.195], [9.647, 2.476, 5.985], [9.551, 8.209, 11.325], [3.137, 8.348, 13.685], [4.833, 0.326, 11.413], [8.037, 4.949, 9.308], [3.072, 6.487, 8.384], [7.533, 4.379, 7.886], [0.124, 4.433, 13.322], [8.498, 3.562, 5.572], [2.8, 2.696, 7.509], [2.043, 1.491, 9.719], [2.209, 3.325, 11.985], [5.709, 7.349, 11.362], [9.347, 2.106, 7.548], [7.524, 4.675, 6.3], [1.624, 3.807, 13.501], [7.769, 8.031, 7.629], [6.4, 3.029, 12.371], [6.704, 9.218, 7.659], [0.031, 6.646, 8.832], [8.041, 8.369, 10.814], [3.265, 4.152, 5.425], [8.193, 6.123, 5.916], [9.105, 8.671, 5.389], [1.807, 1.769, 11.299], [5.755, 3.847, 15.152], [9.273, 0.492, 9.656], [7.331, 2.518, 11.138], [9.963, 10.041, 5.702], [0.976, 9.902, 5.182], [5.645, 8.907, 6.474], [2.952, 1.328, 8.374], [6.543, 1.749, 9.962], [4.341, 1.333, 16.441], [6.718, 7.707, 10.172], [4.231, 6.685, 11.344], [9.576, 0.684, 11.22], [6.727, 5.237, 15.416], [9.588, 5.393, 9.204], [2.338, 2.895, 5.953], [0.206, 1.796, 11.466], [3.626, 6.748, 9.853], [7.116, 6.234, 9.596], [3.351, 7.867, 7.548], [0.69, 3.065, 5.82], [9.98, 10.101, 7.324], [4.397, 5.188, 6.063], [4.982, 1.322, 10.166], [6.072, 8.795, 9.131], [1.553, 3.557, 19.191], [5.934, 4.643, 5.86], [2.359, 10.478, 5.797], [3.961, 5.355, 7.632], [3.424, 9.337, 5.375], [2.252, 0.192, 7.429], [2.692, 1.472, 5.203], [4.458, 0.77, 8.638], [8.807, 7.499, 6.522], [10.143, 7.243, 7.385], [4.354, 6.725, 5.448], [10.479, 7.683, 10.091], [8.291, 1.419, 11.864], [8.014, 3.828, 10.477], [9.003, 0.622, 8.105], [7.481, 0.161, 7.676], [3.422, 7.768, 12.232], [3.91, 4.996, 22.389], [5.06, 3.245, 22.814], [8.071, 8.554, 18.621], [3.068, 5.098, 18.714], [5.36, 10.3, 17.472], [0.217, 6.616, 17.533], [10.31, 3.255, 22.818], [1.534, 10.284, 19.126], [4.039, 6.761, 19.16], [6.79, 0.983, 14.528], [2.618, 3.253, 22.765], [4.141, 1.802, 13.74], [5.38, 4.996, 21.0], [9.872, 2.07, 18.403], [9.223, 10.187, 18.946], [5.379, 8.498, 20.997], [10.306, 10.254, 22.813], [2.715, 1.046, 15.158], [7.864, 10.252, 22.763], [7.906, 8.502, 20.806], [5.381, 1.5, 20.995], [6.703, 1.463, 17.264], [2.615, 10.25, 22.76], [6.665, 10.197, 19.158], [2.357, 0.674, 12.289], [2.659, 1.505, 20.805], [8.927, 9.352, 14.414], [2.657, 8.504, 20.801], [1.469, 6.76, 19.138], [5.057, 10.248, 22.81], [5.055, 6.746, 22.813], [7.997, 5.105, 14.426], [0.131, 8.621, 15.062], [1.245, 10.255, 21.287], [0.251, 0.172, 17.542], [7.908, 5.001, 20.808], [10.306, 6.751, 22.814], [1.572, 2.543, 14.502], [7.863, 6.755, 22.764], [10.014, 8.612, 17.106], [6.499, 3.249, 21.288], [8.058, 1.373, 18.765], [1.248, 3.255, 21.29], [1.648, 1.673, 17.008], [6.808, 6.834, 19.093], [7.91, 1.504, 20.807], [4.256, 3.533, 18.501], [7.867, 3.252, 22.765], [0.64, 3.315, 17.531], [3.908, 8.498, 22.386], [9.158, 8.501, 22.391], [7.951, 5.228, 18.734], [6.494, 6.748, 21.289], [9.161, 5.001, 22.392], [2.614, 6.753, 22.756], [3.913, 1.498, 22.389], [9.235, 6.892, 18.86], [5.612, 3.133, 17.216], [6.496, 10.25, 21.288], [0.129, 8.504, 21.001], [9.182, 0.806, 16.358], [7.014, 3.278, 19.068], [4.167, 5.17, 11.826], [1.266, 10.139, 15.728], [9.162, 1.504, 22.392], [3.045, 8.287, 18.598], [0.131, 1.507, 21.002], [2.659, 4.998, 20.803], [1.244, 6.752, 21.285], [7.176, 9.316, 16.818], [4.557, 8.507, 17.093], [0.129, 5.002, 20.999], [9.645, 4.771, 17.617], [4.9, 7.265, 16.074], [7.943, 10.407, 15.459], [2.488, 4.961, 14.235], [4.08, 5.721, 16.702], [1.554, 8.099, 13.86], [3.839, 0.381, 12.589], [1.962, 7.592, 16.804], [2.827, 0.682, 19.39], [3.84, 7.396, 14.824], [1.674, 5.032, 17.026], [6.222, 6.72, 15.504], [4.19, 2.71, 10.484], [6.969, 4.725, 16.986], [3.725, 3.819, 11.373], [10.29, 6.551, 15.359], [2.707, 6.113, 15.659], [5.804, 2.357, 13.906], [3.951, 10.279, 18.886], [9.572, 5.79, 13.819]]}, "structure_after_r2SCAN": {"cell_angstrom": [10.5, 10.5, 28.0], "elements": "O O O O O Si Si Si Si O Si Si O O O O O O O O Si Si O O Si Si O O O O Si O O Si Si O O Si O O Si Si Si Si O Si O O O O O O Si Si O O O Si O O O O O Si O O O O O Si O O Hf O Hf Hf Hf Hf O O O O O O O O O O O Hf O O O O O O O O O O O O O O Hf Hf Hf O O O O O Hf Hf Hf O O O O O Hf Hf Hf Hf Hf Hf O Hf O Hf Hf O O O O O Hf Hf O O Hf O O O O Be Ti O O O Be O Be O O O O O Be O Ti Ti O Ti", "tags": "01101001111001001110010101100011110000111111101110000111000000000011100122111121112121122122212112121221121221212121121212212222112211112122211211111111111111111111", "positions_angstrom": [[1.5, 6.109, 8.517], [3.625, 9.876, 13.908], [9.738, 7.291, 12.607], [9.453, 1.032, 5.19], [10.052, 9.768, 11.776], [4.208, 8.184, 6.195], [9.647, 2.476, 5.985], [9.591, 8.278, 11.279], [3.245, 8.325, 13.614], [4.765, 0.405, 11.378], [8.05, 4.957, 9.296], [3.072, 6.487, 8.384], [7.533, 4.379, 7.886], [0.12, 4.451, 13.088], [8.498, 3.562, 5.572], [2.8, 2.696, 7.509], [2.086, 1.455, 9.752], [2.242, 3.318, 11.923], [5.745, 7.343, 11.376], [9.347, 2.106, 7.548], [7.524, 4.675, 6.3], [1.614, 3.859, 13.392], [7.769, 8.031, 7.629], [6.36, 3.058, 12.28], [6.704, 9.218, 7.659], [0.039, 6.656, 8.823], [8.063, 8.379, 10.836], [3.265, 4.152, 5.425], [8.193, 6.123, 5.916], [9.105, 8.671, 5.389], [1.782, 1.775, 11.299], [5.701, 3.854, 14.997], [9.27, 0.486, 9.656], [7.335, 2.523, 11.097], [9.963, 10.041, 5.702], [0.976, 9.902, 5.182], [5.645, 8.907, 6.474], [2.952, 1.328, 8.374], [6.57, 1.719, 9.937], [4.313, 1.347, 16.221], [6.741, 7.715, 10.177], [4.258, 6.699, 11.315], [9.576, 0.729, 11.205], [6.752, 5.17, 15.244], [9.599, 5.413, 9.226], [2.338, 2.895, 5.953], [0.185, 1.863, 11.424], [3.671, 6.735, 9.828], [7.138, 6.244, 9.604], [3.351, 7.867, 7.548], [0.69, 3.065, 5.82], [9.98, 10.101, 7.324], [4.397, 5.188, 6.063], [4.986, 1.373, 10.12], [6.091, 8.801, 9.144], [1.527, 3.495, 18.909], [5.934, 4.643, 5.86], [2.359, 10.478, 5.797], [3.961, 5.355, 7.632], [3.424, 9.337, 5.375], [2.252, 0.192, 7.429], [2.692, 1.472, 5.203], [4.458, 0.77, 8.638], [8.807, 7.499, 6.522], [10.143, 7.243, 7.385], [4.354, 6.725, 5.448], [10.503, 7.726, 10.06], [8.289, 1.441, 11.862], [8.042, 3.826, 10.457], [9.003, 0.622, 8.105], [7.481, 0.161, 7.676], [3.426, 7.843, 12.113], [3.861, 4.939, 22.138], [5.011, 3.188, 22.563], [7.933, 8.494, 18.368], [3.041, 5.08, 18.46], [5.297, 10.293, 17.242], [0.215, 6.598, 17.293], [10.261, 3.197, 22.567], [1.464, 10.212, 18.875], [4.002, 6.714, 18.997], [6.655, 0.934, 14.334], [2.569, 3.195, 22.514], [4.035, 1.863, 13.593], [5.332, 4.939, 20.749], [9.86, 2.019, 18.084], [9.167, 10.09, 18.627], [5.33, 8.441, 20.747], [10.258, 10.196, 22.562], [2.615, 1.051, 14.951], [7.816, 10.195, 22.513], [7.858, 8.444, 20.555], [5.332, 1.442, 20.744], [6.682, 1.415, 17.052], [2.566, 10.192, 22.51], [6.605, 10.149, 18.925], [2.257, 0.7, 12.37], [2.61, 1.447, 20.555], [8.778, 9.311, 14.152], [2.608, 8.446, 20.55], [1.423, 6.699, 18.919], [5.008, 10.191, 22.56], [5.006, 6.689, 22.562], [7.976, 5.012, 14.191], [0.028, 8.57, 14.692], [1.196, 10.197, 21.037], [0.196, 0.077, 17.232], [7.859, 4.943, 20.558], [10.257, 6.694, 22.563], [1.487, 2.676, 14.495], [7.814, 6.698, 22.513], [10.035, 8.562, 16.71], [6.45, 3.191, 21.038], [8.065, 1.319, 18.511], [1.2, 3.198, 21.039], [1.67, 1.525, 16.83], [6.769, 6.745, 18.847], [7.861, 1.447, 20.556], [4.238, 3.516, 18.297], [7.818, 3.195, 22.514], [0.671, 3.259, 17.219], [3.859, 8.44, 22.136], [9.109, 8.444, 22.141], [7.978, 5.17, 18.501], [6.446, 6.691, 21.038], [9.112, 4.944, 22.142], [2.565, 6.696, 22.506], [3.864, 1.441, 22.138], [9.185, 6.905, 18.545], [5.598, 3.086, 17.037], [6.447, 10.192, 21.037], [0.081, 8.446, 20.751], [9.12, 0.761, 16.091], [6.985, 3.22, 18.846], [4.176, 5.194, 11.824], [1.096, 10.163, 15.305], [9.113, 1.446, 22.142], [3.044, 8.259, 18.406], [0.082, 1.45, 20.751], [2.61, 4.941, 20.553], [1.195, 6.695, 21.034], [7.118, 9.28, 16.587], [4.591, 8.454, 16.956], [0.08, 4.945, 20.749], [9.698, 4.73, 17.447], [4.98, 7.175, 15.987], [7.854, 10.364, 15.224], [2.488, 5.024, 14.061], [4.085, 5.764, 16.524], [1.738, 7.849, 13.968], [3.794, 0.422, 12.548], [2.007, 7.608, 16.671], [2.725, 0.664, 19.099], [4.059, 7.367, 14.653], [1.68, 5.029, 16.758], [6.35, 6.672, 15.451], [4.252, 2.801, 10.367], [7.066, 4.591, 16.765], [3.758, 3.856, 11.299], [10.246, 6.476, 15.148], [2.718, 6.225, 15.434], [5.716, 2.353, 13.779], [3.894, 10.291, 18.65], [9.544, 5.755, 13.637]]}, "run_times": ["melt and quench of 2 cells with the learned potential PET-MAD, 64 runs (164 atoms): 2,217 to 6,527 s each on 4 vCPUs (AMD EPYC, Intel Xeon).", "r²SCAN relaxation, 128 runs (164 atoms): 104 to 839 s each on 16 vCPUs (AMD EPYC, Intel Xeon).", "HSE06 single point, 4 runs (164 atoms): 380 to 562 s each on 16 vCPUs (AMD EPYC)."]}